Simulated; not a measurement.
{"formula": "K3Mg2VF9", "space_group": "P-3m1", "property": "magnetocrystalline anisotropy and orbital moments", "method": {"name": "r²SCAN with spin–orbit coupling, in the projected form, by second variation", "program": "dft", "known_error": "On insulators with first-row d³ or high-spin d⁵ ions in our tests, it missed the measured anisotropy by up to 0.35 meV per magnetic atom. On eight of those in the DFT code, second variation missed by up to 0.13 meV, which was half of that crystal's measured value, and gave the wrong sign for one with a tiny anisotropy. r²SCAN has no unique form for spins that can tilt. On 60 random magnets with small cells, in the DFT code but with older PAW data and coarser k-meshes, the spin–orbit part in its multicollinear form, which we trust less, differed from the projected form's by a median of 21%, and had the other sign for 6. In the projected form, second variation came within 10% of self-consistent runs for 56 of the 58 of those that had both."}, "notes": ["These values belong to the calculated collinear order, which may well not be the real one, and another order would have others.", "The anisotropy is for 0 K, and includes the dipolar energy. We haven't tested the orbital moments against measurements.", "The remaining notes are on the crystal's structure and ground state.", "In our tests on five chlorides and bromides, the gap in r²SCAN with a U was up to 1.5 eV too narrow. We have tested no fluoride, whose gap may be several eV too narrow.", "r²SCAN+U can choose the wrong magnetic order, or give one to a crystal that really has none."], "caution": "Some of these results are doubtful; see the notes after them.", "structure": {"cell": {"a": 5.696, "c": 6.987}, "sites": [["K", "1a", 0, 0, 0], ["K", "2d", "1/3", "2/3", 0.3359], ["Mg", "2d", "1/3", "2/3", 0.8396], ["V", "1b", 0, 0, 0.5], ["F", "3e", 0.5, 0, 0], ["F", "6i", 0.1708, 0.8292, 0.6731]], "relaxed_in": "r²SCAN+U (U = 1 eV on V)", "starting_structure": "a calculated one from the Alexandria database"}, "values": {"anisotropy_constant_MJ_per_m3": -0.0089, "anisotropy_energy_meV_per_magnetic_atom": -0.011, "easy_plane_at_right_angles_to": "c", "direction_is_clear_of_the_known_error": false, "spin_magnetisation_T": 0.18, "orbital_moments_μB": {"spins along c": {"V": -0.025}, "spins along a": {"V": -0.025}}}, "ground_state": {"method": "r²SCAN+U", "program": "dft", "energy_above_hull_meV_per_atom": 0, "magnetic_order": "ferromagnetic", "kind_of_order_is_decided_in_this_method": false}, "notes_on_the_results": {"notes": ["Spin–orbit coupling is added to the collinear state by second variation. In r²SCAN the spin moments within atomic spheres are V 2.26 μB. This calculation leaves out the U, so its moments and gap differ from the ground state's. Without spin–orbit coupling, and on a rough k-mesh, the gap is about 2.7 eV.", "The spins come out lying in the plane at right angles to c. Along c they cost 0.0109 meV per magnetic atom more, so K = −0.0089 MJ/m³. K is less than semilocal functionals usually miss by in an insulator, so which direction is easier isn't settled.", "In meV per magnetic atom, the energy along a less that along c is made of −0.0050 from spin–orbit coupling in second variation and −0.0060 from the dipolar fields between the atoms (without a sample's shape). Half the change in each element's spin–orbit energy is K +0.0000, Mg +0.0000, V −0.0049, F −0.0001. That splits what two elements cause together equally between them, and would add up to the first part if second order were exact.", "Orbital moments are means over a site's atoms, projected on orthogonalised (Löwdin) atomic orbitals, in second variation, and positive where parallel to the atom's spin.", "The anisotropy field 2|K|/M would be 0.126 T, but no field, magnetic hardness or energy product is given as a value, since K's sign isn't settled.", "The dipolar part is summed over the spin density of the run without spin–orbit coupling. It leaves out each atom's field on itself, taking an atom to be all the points that lie nearest to it. With touching spheres as the atoms, it would be −0.0068 meV per magnetic atom, in place of −0.0060.", "In its projected form, r²SCAN sees the spin density only along the direction that is being tested, so a tilt of the spins away from that direction has no exchange field.", "The finest k-mesh has 512 points, with a smearing of 0.05 eV. The directions are compared by their free energies at that smearing. The PAW data and the cutoff, of 627 eV, are the defaults of the DFT code.", "The remaining notes are on the crystal's structure and ground state.", "The magnetic order is undecided, since the lowest states are too close to rank with confidence.", "The gap depends on the order: in r²SCAN+U and on the same k-points, another state, with opposed spins and no net moment, has a gap that is 0.09 eV wider."]}, "run_times": {"this_property": ["r²SCAN single point (15 atoms, 4×4×4 k-mesh, spin-polarised): 15 s on 4 vCPUs (Intel Xeon).", "NumPy and SciPy, dipolar sum over the spin density: 11 s on 4 vCPUs (Intel Xeon).", "r²SCAN single point with force-theorem magnetic anisotropy, continued from the converged state (15 atoms, 4×4×4 k-mesh, 8×8×8 k-mesh for the non-self-consistent bands, spin-polarised): 90 s on 4 vCPUs (Intel Xeon).", "Together these used 7.7 vCPU-minutes."]}}